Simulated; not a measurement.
{"formula": "BaSr2ZnO4", "space_group": "Cmcm", "property": "orbital make-up of the electronic states", "method": {"name": "r²SCAN, with Löwdin's projections of the states", "program": "our DFT code", "known_error": "In our tests on 61 crystals, our DFT code and VASP agreed within 0.05 eV on a centre and 1 point on a share nine times in ten, but another choice of orbitals often changes a share by 10 to 60% of itself, and typically moves a centre by 0.1 eV, or by 0.3 for an early metal's d and 0.7 for a metal's p."}, "notes": ["Our DFT code projects the states on free atoms' orbitals, made orthogonal by Löwdin's method, and our own script averages over energy, so counts and shares are approximate.", "A shell's centre is the mean energy of the middle 80% of its filled states, over all its element's atoms, and its marks are the means around their 10% and 90% points. Its count includes its share of the bonds, so a formally empty shell has one too.", "What a shell has below the lowest energy that is counted, as in the 2s bands of N, O and F, is left out, so its count can be short.", "In our tests against measurement (in arXiv:1505.05245 and arXiv:2007.11150), r²SCAN put the d states of Zn and Cd 1.6 to 3.2 eV too high.", "Energies are from the valence-band top, and states are counted down to −12 eV, or −17 for Ba 5p and Zn 3d. A shell may have gaps between its marks, so its centre is a mean and needn't be a level. Weight in a distant band can pull a mark far out, and the centre too.", "The shares of the highest filled and the lowest empty state are means over any states that are degenerate with them. Those within 0.3 eV can differ, since a flatter band nearby can outweigh that state.", "The empty d shells of Ba and Sr are projected on for the shares, and not for the counts.", "The d shells of Ba and Sr are wide enough to take in part of the neighbours' states, so their weight in the filled states can be too high.", "These states are calculated without spin–orbit coupling, which would split Ba 5p.", "The remaining notes are on the crystal's structure and ground state.", "The gap in r²SCAN is typically 20 to 30% too narrow, by our tests."], "caution": "Some of these results are doubtful; see the notes after them.", "values": {"filled_shells": {"Ba 5p": {"electrons_per_atom": 5.9, "centre_eV": -11.19, "lower_mark_eV": -11.6, "upper_mark_eV": -10.8}, "Zn 3d": {"electrons_per_atom": 9.9, "centre_eV": -5.0, "lower_mark_eV": -5.3, "upper_mark_eV": -3.2}, "O 2p": {"electrons_per_atom": 5.4, "centre_eV": -1.09, "lower_mark_eV": -3.3, "upper_mark_eV": -0.2}}, "shares_within_0.3_eV_of_the_valence_band_top_percent": {"O 2p": 88, "Sr 4d": 5, "Zn 3d": 2, "Ba 5d": 1, "the rest": 4}, "shares_within_0.3_eV_of_the_conduction_band_bottom_percent": {"Ba 5d": 22, "O 2p": 10, "Sr 4d": 9, "the rest": 59}, "shares_of_the_highest_filled_state_percent": {"O 2p": 91, "Sr 4d": 3, "Zn 3d": 1, "the rest": 5}, "shares_of_the_lowest_empty_state_percent": {"O 2p": 9, "Ba 5d": 8, "Sr 4d": 3, "the rest": 80}}, "structure": {"cell": {"a": 3.58, "b": 12.109, "c": 12.345}, "sites": [["Ba", "4c", 0, 0.1059, 0.25], ["Sr", "8f", 0, 0.369, 0.0459], ["Zn", "4c", 0, 0.8335, 0.25], ["O", "4a", 0, 0, 0], ["O", "4c", 0, 0.4218, 0.25], ["O", "8f", 0, 0.2658, 0.6264]], "relaxed_in": "r²SCAN", "starting_structure": "a calculated one from the Alexandria database"}, "ground_state": {"method": "r²SCAN", "program": "our DFT code", "energy_above_hull_meV_per_atom": 23, "magnetic_order": "none"}, "notes_on_the_results": {"notes": ["The highest energy at which Ba 5p holds most of the states is −10.60 eV, and the next band begins 5.20 eV above that.", "The rest of the states lies in shells that aren't named, such as most elements' outer s, or in no orbital, as between the atoms. At the conduction-band bottom it is so large that the named shells are a poor description. Most metals' empty p shells aren't projected on, so their neighbours' counts and shares take in part of that weight."]}, "run_times": {"this_property": ["Our DFT code, r²SCAN single point with density of states, 2 runs (16 atoms, 147 k-points, 1,280-point k-mesh for the density of states): 28 to 36 s each on 16 vCPUs (AMD EPYC).", "Of these, the runs added for the analysis of the shells (methods run: r²SCAN) used 7.5 vCPU-minutes.", "Of these, the runs added for the analysis of the band edges (methods run: r²SCAN) used 9.6 vCPU-minutes.", "A calculation may also rest on runs that weren't added for it."]}}